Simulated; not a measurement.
{"formula": "UMo2O8", "space_group": "Pban", "property": "refractive index and optical absorption", "method": {"name": "r²SCAN+U by independent particles, moved to HSE06's gap, without excitons, local fields, phonons or spin–orbit coupling", "program": "dft", "known_error": "We have no test on magnets, and in our tests on 54 other crystals with direct gaps over 1.2 eV, it missed the refractive index measured below the gap by 3% on average."}, "notes": ["In a magnet one shift for all transitions is crude, and those within an ion's own shell, which colour many such crystals, are missing. With uranium, spin–orbit coupling could lower the edge by anything from almost nothing to about 1.2 eV, and no value from this spectrum is corrected for that. If p, d or f levels of uranium form a band edge, spin–orbit coupling mixes them, which can brighten a weak or forbidden transition, though not one that parity forbids, and can shrink the spread between polarisations. r²SCAN+U misplaces the f levels of uranium, so the transitions from or to them are unreliable.", "Spin–orbit coupling, which is left out, splits a partly filled f shell, and may change the gap and this spectrum markedly.", "The onsets share the error of HSE06's gap. We have no test on such magnets, and in our tests on four magnetic dioxides of actinides HSE06 missed the measured gap by 0.3 eV on average.", "The remaining notes are on the crystal's structure and ground state.", "The ground state's moments on uranium are the spins alone, without the orbital moments that spin–orbit coupling brings. The real moments on uranium, and their order, may be quite different, or they may vanish.", "In our tests on UO₂, CeO₂ and CeF₃, the gap in r²SCAN+U was about 1 to 3 eV too narrow (against the measured gaps in Chen and Kaltsoyannis, J. Phys. Chem. C 126, 11426, 2022; Lukens et al., Chemical Science, 2023; and Itoh et al., Journal of Luminescence, 2009).", "r²SCAN+U can choose the wrong magnetic order, or give one to a crystal that really has none."], "caution": "Some of these results are doubtful; see the notes after them.", "structure": {"origin_choice": 2, "cell": {"a": 7.34, "b": 20.141, "c": 4.132}, "sites": [["U", "4i", 0.25, 0.0131, 0], ["Mo", "8m", 0.0025, 0.6607, 0.0943], ["O", "4g", 0.05, 0.25, 0], ["O", "4i", 0.25, 0.1334, 0], ["O", "4i", 0.25, 0.6733, 0], ["O", "4j", 0.25, 0.0146, 0.5], ["O", "8m", 0.0026, 0.6597, 0.5051], ["O", "8m", 0.0373, 0.5635, 0.0078]], "relaxed_in": "r²SCAN+U (U = 1 eV on uranium and 2.7 eV on Mo)", "starting_structure": "a measured one from the Crystallography Open Database"}, "values": {"refractive_index_at_long_wavelengths": 2.76, "electronic_permittivity": 7.62, "refractive_index_at_589_nm": 1.99, "refractive_index_at_589_nm_by_polarisation": {"along a": 0.72, "along b": 2.78, "along c": 2.48}, "birefringence_at_long_wavelengths": 0.814, "birefringence_at_589_nm": 2.063, "abbe_number": null, "onset_of_direct_absorption_at_1_per_μm_eV": 1.36, "onset_above_band_gap_eV": 0.14, "onset_of_direct_absorption_at_10_per_μm_eV": 1.39, "direct_absorption_at_589_nm_per_μm": 24, "efficiency_of_an_ideal_solar_cell_0.5_μm_thick_by_direct_absorption_percent": 29.2}, "ground_state": {"method": "r²SCAN+U", "program": "dft", "energy_above_hull_meV_per_atom": 0, "magnetic_order": "antiferromagnetic"}, "notes_on_the_results": {"notes": ["Every transition is moved up by 0.31 eV, which makes the least direct gap 1.36 eV, as in HSE06. The band gap in HSE06 is 1.23 eV, and without phonons nothing is absorbed between the two.", "The transition across r²SCAN+U's least direct gap is weak: its Kane energy 2|p|²/m is 0.59 eV, as a mean over polarisations (1.8 along a, 0.00 along b and 0.00 along c). Several states lie at each end, and the Kane energy is summed over those at one end. The first transition at that point whose mean Kane energy is 1 eV or more lies 0.04 eV higher. But absorption is strong just above that gap, so the transition across the least direct gap doesn't describe the edge.", "Some polarisation reaches 1 per μm at 1.36 eV, and at 2.63 eV all of them do, a spread of 1.26 eV. By axis, it is first reached at 1.36 eV along a, 1.48 eV along b and 2.63 eV along c.", "Up to 8 eV, the mean ε₂, smoothed by 0.1 eV, has peaks of 9.0 at 1.5 eV and 8.3 at 4.9 eV.", "Light of 589 nm lies above the direct gap, so the index there is the real part of a complex one, which we haven't tested and which can change fast with the wavelength. The mean index doesn't rise from 656 nm to 486, where it is 2.41 and 2.07, so it has no Abbe number.", "Sunlight (AM1.5G) offers 38.6 mA/cm² above the band gap of 1.23 eV, of which a film 500 nm thick on a mirror, with no reflection at its front, absorbs 34.1 by direct transitions. With only the radiative loss of a perfect absorber with that gap, a film's efficiency would be 29.2%.", "HSE06 can hold up moments and open a false gap in a compound of a 4d or 5d metal that is really a metal, as many ruthenates and molybdates are."]}, "run_times": {"this_property": ["HSE06 single point with band energies, 2 runs (88 atoms, 4 k-points, bands at 1 k-point, spin-polarised): 37 to 45 min each on 32 vCPUs (AMD EPYC).", "PBEsol+U single point, 2 runs (88 atoms, 4 k-points, spin-polarised): 36 to 71 s each on 16 vCPUs (AMD EPYC).", "PBEsol+U search for the lowest filling of the orbitals (88 atoms, 4 k-points, spin-polarised, light settings): 7.8 min on 16 vCPUs (AMD EPYC).", "r²SCAN+U single point with independent-particle optics (88 atoms, 40 k-points, 436 empty bands, k·p interpolation between the k-points, spin-polarised): 2.2 h on 32 vCPUs (AMD EPYC).", "r²SCAN+U single point with independent-particle optics (88 atoms, 40 k-points, 1 k-point for the optics, 287 empty bands, spin-polarised): 16 min on 16 vCPUs (AMD EPYC).", "Together these used 123 vCPU-hours."]}}